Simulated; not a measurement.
{"property": "the formation energy and dipole of a step, from a vicinal face", "crystal": "hcp Ru", "terrace": "(10-10)", "step": "the step along [-12-10]", "vicinal_face": "(30-31)", "PBEsol_sizes_ang": {"terraces' width": 12.71, "step's period": 2.69, "step's height": 2.33}, "series": ["The step along [-12-10] on Ru(10-10), by the terraces' width", "The step along [-12-10] between (10-10) terraces, on the (30-31) faces of hcp crystals, by the crystal"], "method": "Plane-wave PAW DFT in VASP 6.6.1, in r²SCAN+rVV10, PBEsol, RPBE and LDA, with the dataset Ru (made for PBE), a cutoff of 400 eV and 0.3 eV of first-order Methfessel–Paxton smearing, from which the energies are extrapolated to none. In rVV10, b is 11.95. PBEsol relaxed the atoms, keeping their symmetry, until no force passed 0.009 eV/Å, with rough real-space projectors and 24 k-points in the whole zone. Each method's energy is a single point on that structure, stretched to the method's own bulk lattice, on 125 k-points in PBEsol and as dense a mesh in the others. Each slab's energy includes a small correction for the truncation of its Ewald sum. The runs have no spin. There is no spin–orbit, zero-point or thermal term. No reconstruction was tried, though some real faces and edges have one.", "definitions": "A vicinal face is a regular staircase of terraces and steps, each one layer high. The step's energy is the face's energy less that of its terraces, for each period or length of step, so it includes the steps' interaction at this spacing. The terraces' part is read from a straight line through the energies of relaxed flat slabs of 3 to 11 layers, whose single points have 936 k-points, at as many Ru atoms for the area projected on the terrace. That fit, and the mean that gives the terrace's work function, weight the thicker slabs more. A layer is a close pair of atomic planes, and the terrace ends in a whole pair. The edge can end at different rows of atoms, and 2 such endings are given, from the lowest in PBEsol up. The dipole is the fall in the work function from the flat terrace's, times the face's area for each period of step and the vacuum's permittivity, and is positive with its positive end outward. Each slab was cut from the bulk crystal with a centre of inversion, so that its two faces are alike, and no atom is held. Lengths are in Å, and atoms are listed from the outermost in. Neighbours are those within 3.15 Å as cut. An atom's move and the mean change in its distances to them are from the slab as cut. Its d centre is the mean energy of its filled d states, relative to the Fermi level.", "known_errors": "This method missed our check against 13 measured step energies, some of which are free energies at high temperature. r²SCAN+rVV10's median error was 17% (PBEsol 11%, LDA 14%, RPBE 41%), within our mark of 20%, but only 61% of clearly different pairs came in the right order, where we asked for 80%. Its eight values on Cu, Ag, Pt and Pb were all within 20%, and two on TiN(100) within 31%. On Nb(110) it was five times the measured value, whose surface probably held oxygen. Its dipoles were 28% under the measured one on Cu(111), and 76% under on Pt(111). In PBEsol tests, steps' energies on Cu(111), Cu(100), Ru(0001), Mo(110) and Ir(111) stayed within ±1.5% in slabs 16 to 24 Å thick. Al's were up to 17% higher at 18 Å than at 24 Å with a denser k-mesh and wider smearing, and their dipoles were up to 3.5 times as large, or of the other sign. From 24 to 36 Å, four of Al's then stayed within ±3%, though their dipoles still moved by 10 to 28%. One on Ir(110) varied by ±9% from 18 to 30 Å, one on Pb(100) by ±10% from 18 to 24 Å, and one on Pb(111) by ±13% from 18 to 36 Å. On wide terraces of Cu and Ag, a k-mesh 1.7 times as dense each way moved them by 1 to 3%. Relaxing in each method moved those on Cu, Ru, Mo and TiN(100) by at most 0.5%. None of 13 steps found a lower structure when shaken in a cell twice as long.", "endings": [{"ending": "the first, in which the atom with fewest neighbours is Ru, with 8", "step_energy_meV_per_period": {"r²SCAN+rVV10": 292, "PBEsol": 270, "RPBE": 220, "LDA": 283}, "step_energy_meV_per_ang": {"r²SCAN+rVV10": 108.2, "PBEsol": 100.7, "RPBE": 80.5, "LDA": 105.6}, "agreement": "The methods agree on its sign, and their range is 27% of their mean.", "changes_in_PBEsol's_energy_per_period_in_numerical_checks": {"a slab about 13 Å thick in place of 18": "+17 meV (6%)", "a k-mesh about 1.25 times as coarse each way": "+6 meV (2%)", "the two flat slabs of the nearest thicknesses in place of the line through all": "+11 meV (4%)"}, "trial_with_spin": "In r²SCAN+rVV10, on the relaxation's k-mesh and begun with 1 μB on each transition-metal atom, the thinner slab kept up to 0.15 μB on an atom, and changed in energy by +0 meV for each period of step, with its terrace and all that lies beneath.", "vicinal_face's_surface_energy_J_per_m2": {"r²SCAN+rVV10": 3.623, "PBEsol": 3.47, "RPBE": 2.768, "LDA": 3.643}, "vicinal_face's_work_function_eV": {"r²SCAN+rVV10": 4.9, "PBEsol": 4.93, "RPBE": 4.63, "LDA": 5.17}, "step_dipole_debye_per_period": {"r²SCAN+rVV10": -0.036, "PBEsol": -0.031, "RPBE": -0.029, "LDA": -0.03}, "change_in_PBEsol's_dipole_on_the_thinner_slab": "+0.004 debye (12%)", "in_PBEsol": {"missing_neighbours_per_period_beyond_the_terraces'": 1.0, "estimate_from_the_terrace's_energy_and_square_roots_of_neighbour_counts_meV_per_period": 418, "fall_in_the_step's_energy_by_relaxation_meV_per_period": 40, "slab": {"face": "(30-31)", "atoms": {"Ru": 46}, "thickness_in_the_terrace's_layers": 7.7, "cell_ang": [[2.687, 0.0, 0.0], [1.343, 12.917, 0.0], [0.0, 0.0, 29.2]], "upper_face's_atoms_that_lack_neighbours": ["Ru at 2.69 12.44 23.07; 8 neighbours; moved by +0.00 +0.01 -0.12; bonds -1.5%; d centre -2.63 eV", "Ru at 2.69 1.69 22.68; 8 neighbours; moved by +0.00 -0.03 -0.12; bonds -1.7%; d centre -2.68 eV", "Ru at 2.69 8.28 22.31; 8 neighbours; moved by +0.00 +0.03 -0.11; bonds -1.4%; d centre -2.67 eV", "Ru at 1.34 10.49 22.01; 10 neighbours; moved by +0.00 +0.01 -0.03; bonds -0.7%; d centre -3.03 eV", "Ru at 2.69 4.11 21.61; 9 neighbours; moved by +0.00 +0.02 -0.05; bonds -0.8%; d centre -2.76 eV", "Ru at 1.34 6.29 21.28; 10 neighbours; moved by +0.00 -0.02 +0.00; bonds -0.6%; d centre -3.00 eV"]}}}, {"ending": "the second, in which the atom with fewest neighbours is Ru, with 6", "step_energy_meV_per_period": {"r²SCAN+rVV10": 745, "PBEsol": 770, "RPBE": 597, "LDA": 815}, "step_energy_meV_per_ang": {"r²SCAN+rVV10": 275.9, "PBEsol": 286.6, "RPBE": 218.9, "LDA": 304.6}, "agreement": "The methods agree on its sign, and their range is 30% of their mean.", "changes_in_PBEsol's_energy_per_period_in_numerical_checks": {"a slab about 13 Å thick in place of 18": "+22 meV (3%)", "a k-mesh about 1.25 times as coarse each way": "+3 meV (0%)", "the two flat slabs of the nearest thicknesses in place of the line through all": "+11 meV (1%)"}, "trial_with_spin": "In r²SCAN+rVV10, on the relaxation's k-mesh and begun with 1 μB on each transition-metal atom, the thinner slab kept up to 0.46 μB on an atom, and changed in energy by -20 meV for each period of step, with its terrace and all that lies beneath.", "vicinal_face's_surface_energy_J_per_m2": {"r²SCAN+rVV10": 3.83, "PBEsol": 3.7, "RPBE": 2.937, "LDA": 3.891}, "vicinal_face's_work_function_eV": {"r²SCAN+rVV10": 4.53, "PBEsol": 4.57, "RPBE": 4.3, "LDA": 4.83}, "step_dipole_debye_per_period": {"r²SCAN+rVV10": 0.308, "PBEsol": 0.294, "RPBE": 0.286, "LDA": 0.281}, "change_in_PBEsol's_dipole_on_the_thinner_slab": "-0.003 debye (1%)", "in_PBEsol": {"missing_neighbours_per_period_beyond_the_terraces'": 3.0, "estimate_from_the_terrace's_energy_and_square_roots_of_neighbour_counts_meV_per_period": 1356, "fall_in_the_step's_energy_by_relaxation_meV_per_period": 305, "slab": {"face": "(30-31)", "atoms": {"Ru": 46}, "thickness_in_the_terrace's_layers": 7.7, "cell_ang": [[2.687, 0.0, 0.0], [1.343, 12.917, 0.0], [0.0, 0.0, 29.9]], "upper_face's_atoms_that_lack_neighbours": ["Ru at 1.34 1.57 23.68; 6 neighbours; moved by +0.00 -0.02 -0.23; bonds -4.0%; d centre -2.46 eV", "Ru at 2.69 10.35 23.03; 8 neighbours; moved by +0.00 +0.01 -0.12; bonds -1.4%; d centre -2.64 eV", "Ru at 1.34 12.59 22.76; 10 neighbours; moved by +0.00 +0.03 -0.01; bonds -1.1%; d centre -3.15 eV", "Ru at 2.69 6.19 22.28; 8 neighbours; moved by +0.00 +0.02 -0.11; bonds -1.4%; d centre -2.66 eV", "Ru at 1.34 8.40 21.99; 10 neighbours; moved by +0.00 +0.01 -0.02; bonds -0.8%; d centre -3.04 eV", "Ru at 2.69 2.02 21.63; 11 neighbours; moved by +0.00 +0.02 +0.00; bonds -1.3%; d centre -3.38 eV", "Ru at 1.34 4.21 21.25; 10 neighbours; moved by +0.00 -0.02 +0.01; bonds -0.4%; d centre -3.00 eV"]}}}], "terrace's_surface_energy_J_per_m2": {"r²SCAN+rVV10": 3.547, "PBEsol": 3.401, "RPBE": 2.714, "LDA": 3.57}, "terrace's_work_function_eV": {"r²SCAN+rVV10": 4.86, "PBEsol": 4.89, "RPBE": 4.6, "LDA": 5.14}, "bulk_lattices_ang": {"r²SCAN+rVV10": {"a": 2.701, "c": 4.253}, "PBEsol": {"a": 2.687, "c": 4.235}, "RPBE": {"a": 2.728, "c": 4.299}, "LDA": {"a": 2.675, "c": 4.219}}, "doubts": ["Some of these results are doubtful; see the notes after them."], "notes_on_the_results": {"doubts": ["Of the second ending: In r²SCAN+rVV10, spin lowers the thinner slab by 20 meV for each period of step, so that method's values, which are without spin, aren't of its lowest state. The other methods weren't tried with spin."]}, "run_times": ["r²SCAN+rVV10 fit of a bulk lattice, in VASP (2 atoms): 517 s on 16 vCPUs (AMD EPYC).", "PBEsol fit of a bulk lattice, in VASP (2 atoms): 189 s on 16 vCPUs (AMD EPYC).", "RPBE fit of a bulk lattice, in VASP (2 atoms): 158 s on 16 vCPUs (AMD EPYC).", "LDA fit of a bulk lattice, in VASP (2 atoms): 156 s on 16 vCPUs (AMD EPYC).", "PBEsol relaxation of a slab, in VASP, 4 runs (34 to 46 atoms): 365 to 1,652 s each on 32 vCPUs (AMD EPYC, Intel Xeon).", "r²SCAN+rVV10 single point of a slab, in VASP, 6 runs (34 to 46 atoms): 225 to 2,649 s each on 32 vCPUs (AMD EPYC).", "PBEsol relaxation of a slab, in VASP, 9 runs (6 to 22 atoms): 118 to 2,044 s each on 16 vCPUs (AMD EPYC).", "r²SCAN+rVV10 single point of a slab, in VASP, 10 runs (6 to 22 atoms): 317 to 4,552 s each on 16 vCPUs (AMD EPYC, Intel Xeon).", "PBEsol single point of a slab, in VASP, 6 runs (34 to 46 atoms): 609 to 1,878 s each on 32 vCPUs (AMD EPYC, Intel Xeon).", "PBEsol single point of a slab, in VASP, 9 runs (6 to 22 atoms): 111 to 2,031 s each on 16 vCPUs (AMD EPYC, Intel Xeon).", "RPBE single point of a slab, in VASP, 2 runs (46 atoms): 1,327 to 1,417 s each on 32 vCPUs (AMD EPYC).", "RPBE single point of a slab, in VASP, 9 runs (6 to 22 atoms): 86 to 2,739 s each on 16 vCPUs (AMD EPYC).", "LDA single point of a slab, in VASP, 2 runs (46 atoms): 1,054 to 1,268 s each on 32 vCPUs (AMD EPYC).", "LDA single point of a slab, in VASP, 9 runs (6 to 22 atoms): 124 to 2,633 s each on 16 vCPUs (AMD EPYC, Intel Xeon)."]}